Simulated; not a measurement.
{"formula": "Zr2CoPt", "space_group": "Amm2", "property": "orbital make-up of the electronic states", "method": {"name": "r²SCAN, with Löwdin's projections of the states", "program": "our DFT code", "known_error": "In our tests on 61 crystals, our DFT code and VASP agreed within 0.05 eV on a centre and 1 point on a share nine times in ten, but another choice of orbitals often changes a share by 10 to 60% of itself, and typically moves a centre by 0.1 eV, or by 0.3 for an early metal's d and 0.7 for a metal's p."}, "notes": ["Our DFT code projects the states on free atoms' orbitals, made orthogonal by Löwdin's method, and our own script averages over energy, so counts and shares are approximate.", "A shell's centre is the mean energy of the middle 80% of its filled states, over all its element's atoms, and its marks are the means around their 10% and 90% points. Its count includes its share of the bonds, so a formally empty shell has one too.", "Energies are from the Fermi level, and states are counted down to −12 eV, or −17 for Zr 4d. A shell may have gaps between its marks, so its centre is a mean and needn't be a level. Weight in a distant band can pull a mark far out, and the centre too.", "Densities of states are of both spins, and are converged to about 5%, except beside narrow peaks and in dips. Those at the Fermi level are averaged over about 0.1 eV, so beside a steep edge they take in its tail.", "The rest of the states lies in shells that aren't named, such as most elements' outer s, or in no orbital, as between the atoms. Most metals' empty p shells aren't projected on, so their neighbours' counts and shares take in part of that weight.", "These states are calculated without spin–orbit coupling, which would split Pt 5d.", "The remaining notes are on the crystal's structure and ground state.", "r²SCAN puts the magnetic metals Cr, Fe and Co too low in energy beside many of their compounds, so one that has been made can seem unstable, most of all where that element is among its competing phases.", "r²SCAN can give a metal moments that are too large, or that the real one lacks, and can choose the wrong order."], "structure": {"cell": {"a": 4.236, "b": 3.349, "c": 10.084}, "sites": [["Zr", "2a", 0, 0, 0], ["Zr", "2b", 0.5, 0, 0.2855], ["Co", "2a", 0, 0, 0.7383], ["Pt", "2b", 0.5, 0, 0.5615]], "relaxed_in": "r²SCAN", "starting_structure": "a calculated one from the Alexandria database"}, "values": {"filled_shells": {"Zr 4d": {"electrons_per_atom": 3.0, "centre_eV": -2.33, "lower_mark_eV": -5.0, "upper_mark_eV": -0.4}, "Co 3d": {"electrons_per_atom": 7.9, "centre_eV": -1.79, "lower_mark_eV": -3.1, "upper_mark_eV": -0.8}, "Pt 5d": {"electrons_per_atom": 8.9, "centre_eV": -4.24, "lower_mark_eV": -5.1, "upper_mark_eV": -2.3}}, "states_at_the_fermi_level_per_eV_per_atom": 0.68, "mean_states_per_eV_per_atom_in_ranges_from_the_fermi_level": {"−1.5 to 0 eV": 1.05, "−0.3 to 0 eV": 0.75, "0 to 0.3 eV": 0.63, "0 to 1.5 eV": 0.79}, "shares_at_the_fermi_level_percent": {"Zr 4d": 59, "Co 3d": 15, "Pt 5d": 5, "the rest": 21}, "states_at_the_fermi_level_per_eV_per_atom_of_its_element": {"Zr 4d": 0.79, "Co 3d": 0.42, "Pt 5d": 0.13}}, "ground_state": {"method": "r²SCAN", "program": "our DFT code", "energy_above_hull_meV_per_atom": 72, "magnetic_order": "antiferromagnetic"}, "notes_on_the_results": {"notes": ["Within 1.5 eV of the Fermi level the density of states, per eV and atom and averaged over about 0.1 eV, is highest (1.64) at −1.25 eV. It stays above half of that from −2.78 to −0.63 eV, which reaches beyond those 1.5 eV. Within 1.5 eV of the Fermi level it is lowest (0.43) at +0.35 eV."]}, "run_times": {"this_property": ["Our DFT code, r²SCAN single point with density of states, 2 runs (16 atoms, 11×11×11 k-mesh, 21×21×21 k-mesh for the density of states, spin-polarised): 23 to 40 min each on 16 vCPUs."]}}